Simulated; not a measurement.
{"formula": "C12H12CdN4O5S", "space_group": "P-1", "property": "spin–orbit splittings at the band edges", "method": {"name": "r²SCAN with spin–orbit coupling", "program": "dft", "known_error": "In our tests on 11 semiconductors with no atom heavier than tellurium, r²SCAN's split-off energies were typically 5% under the measured ones (in Carrier and Wei, arXiv:cond-mat/0403409), while its gaps are usually too narrow, and its spin splittings have had only one test against measurement (Sakano et al., arXiv:1205.3005)."}, "notes": ["The bands, and so the gap, were made self-consistent with spin–orbit coupling, with no atom moved.", "The crystal has an inversion, which with time reversal keeps every level twofold, so no band's spins are split.", "Coordinates of k are in the reciprocal axes of the conventional cell.", "The remaining notes are on the crystal's structure and ground state.", "The gap in r²SCAN+rVV10 is typically 20 to 30% too narrow, by our tests."], "values": {"r²SCAN_gap_without_the_coupling_eV": 3.04, "r²SCAN_gap_with_the_coupling_eV": 3.04, "valence_top_at": "zone-boundary point k = (0, 0, 0.5)", "conduction_bottom_at": "zone-boundary point k = (0, 0, 0.5)", "valence_spin_splitting_meV": 0, "valence_spin_splitting_coefficient_α_eV_Å": 0, "conduction_spin_splitting_meV": 0, "conduction_spin_splitting_coefficient_α_eV_Å": 0}, "structure": {"cell": {"a": 7.525, "b": 10.51, "c": 10.694, "alpha": 103.72, "beta": 101.75, "gamma": 107.35}, "sites": [["Cd", "2i", 0.2168, 0.1329, 0.2398], ["C", "2i", 0.0277, 0.156, 0.4944], ["C", "2i", 0.1965, 0.5387, 0.6404], ["C", "2i", 0.1969, 0.3448, 0.0995], ["C", "2i", 0.2303, 0.4863, 0.0863], ["C", "2i", 0.2581, 0.8745, 0.161], ["C", "2i", 0.2638, 0.733, 0.1162], ["C", "2i", 0.275, 0.2203, 0.6753], ["C", "2i", 0.3011, 0.5359, -0.009], ["C", "2i", 0.3221, 0.6767, 0.0088], ["C", "2i", 0.3408, 0.2227, 0.5652], ["C", "2i", 0.3178, 0.7692, 0.7268], ["C", "2i", 0.3877, 0.588, 0.6435], ["O", "2i", 0.1121, 0.9864, 0.8633], ["O", "2i", 0.1494, 0.3235, 0.2031], ["O", "2i", 0.2184, 0.9131, 0.2702], ["O", "2i", 0.2234, 0.2565, 0.0116], ["O", "2i", 0.2929, 0.9545, 0.0903], ["N", "2i", 0.0766, 0.1785, 0.6279], ["N", "2i", 0.1546, 0.6549, 0.6926], ["N", "2i", 0.185, 0.183, 0.4528], ["N", "2i", 0.4618, 0.7322, 0.6976], ["H", "2i", 0.0235, 0.8421, 0.3195], ["H", "2i", 0.0295, 0.6543, 0.7176], ["H", "2i", 0.121, 0.8827, 0.5686], ["H", "2i", 0.0895, 0.4338, 0.6069], ["H", "2i", 0.1462, 0.0862, 0.913], ["H", "2i", 0.1675, 0.9518, 0.9335], ["H", "2i", 0.3362, 0.4712, 0.9122], ["H", "2i", 0.3486, 0.2434, 0.7802], ["H", "2i", 0.3814, 0.7379, 0.9488], ["H", "2i", 0.3282, 0.8749, 0.7749], ["H", "2i", 0.477, 0.5304, 0.6132], ["H", "2i", 0.4877, 0.2493, 0.559], ["S", "2i", 0.1892, 0.6135, 0.1977]], "relaxed_in": "r²SCAN+rVV10", "starting_structure": "a measured one from the Crystallography Open Database"}, "ground_state": {"method": "r²SCAN+rVV10", "program": "dft", "energy_above_hull_meV_per_atom": 203, "magnetic_order": "none"}, "notes_on_the_results": {"notes": ["Without the coupling, neither edge is a threefold level that lies clear of the other bands, so no split-off energy is given.", "The remaining notes are on the crystal's structure and ground state.", "Its volume ends 5% smaller than in the measured structure from which it began. The calculation leaves out thermal and zero-point expansion."]}, "run_times": {"this_property": ["r²SCAN single point, 2 runs (70 atoms): 12 s (18 k-points) and 30 s (60 k-points) on 16 vCPUs (AMD EPYC).", "r²SCAN single point with band energies, 2 runs (70 atoms, 18 k-points): 22 s (bands at 15 k-points) and 33 s (bands at 65 k-points) on 16 vCPUs (AMD EPYC).", "r²SCAN+SOC single point with band energies (70 atoms, 18 k-points, with a search for the band edges over many further k-points): 39 s on 16 vCPUs (AMD EPYC).", "Together these used 36 vCPU-minutes."]}}